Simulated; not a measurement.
{"material": "Cmcm TiSi₂(010) on Im-3m V(110)", "family": "joints between two conductors", "design": {"substrate": "V", "film": "TiSi2 Cmcm", "fit": 1}, "method": "One abrupt interface between two stoichiometric slabs in vacuum, at 0 K, with the film strained to the substrate. Indices are on the axes of each space group's standard setting. Each crystal was relaxed beforehand in r²SCAN+rVV10 in VASP. The learned potential PET-MAD ranked its faces and endings, and with D3 chose the arrangement, and but for magnetic metals and some other magnets set the film's thinning and inner displacements and each slab's far face, which DFT holds as they are. r²SCAN+rVV10 in our DFT code (PAW, 480 eV, dipole correction) relaxed up to 6 Å on each side of the interface, and the same atoms of each slab alone, for up to three pairs of endings. The values are those of the pair with the highest work of separation less the cost of its two cuts, which is the potential's less what the bare slabs gain in DFT.", "check_against_measurements": {"summary": "The works were compared with published values for 30 pairs. The 6 pairs of solid elements, whose values rest on estimated surface energies, were 0.27 J/m² off (root mean square), but the 24 of a metal on a carbide, nitride or boride, mostly measured as liquid drops and then raised by 28% (the median by which the solid metals' calculated surface energies exceed their liquids' measured surface tensions), were 1.3 J/m² too high on average, and their differences hardly beat predicting none (1.15 against 1.26 J/m²). The work functions of 41 faces, nearly all of elements, were 0.31 eV off, and 0.11 eV too low on average. Works between other compounds, and the distance, are unchecked. About a fifth of the library was added after this comparison: most of its magnets, ordered alloys and semimetals, every crystal of over 24 atoms, and those with Pr, Nd or a noble gas.", "properties": {"work of separation": {"bar": "missed, with an error in a change of 1.18 J/m², against a bar of 0.45 and 1.44 for predicting no change", "least_change_taken_as_resolved": "1.45 J/m²"}, "contact potential": {"bar": "missed, with an error in a change of 0.41 eV, against a bar of 0.30 and 0.82 for predicting no change", "least_change_taken_as_resolved": "0.45 eV"}}}, "warnings": ["V is taken to have no magnetic order, and so has no spin here, whether or not r²SCAN would give it a moment.", "Nothing tests how far the two crystals would react in time, or whether this interface could be grown. Other faces, endings or oxygen contents can give very different values."], "substrate": {"formula": "V", "space_group": "Im-3m", "lattice_lengths_A": [2.979, 2.979, 2.979], "face": "(110)", "cells_in_the_ending": 1, "outer_planes_before_relaxing": "V, V at 2.1 Å", "bare_work_function_eV": 4.97}, "film": {"formula": "TiSi2", "space_group": "Cmcm", "lattice_lengths_A": [3.522, 13.501, 3.563], "face": "(010)", "cells_in_the_ending": 1, "outer_planes_before_relaxing": "Si₂, Ti at 2.0 Å, Si at 2.6 Å", "on_the_relaxed_bare_face": "each element's outermost atom lies at a depth of 0.0 Å for Si and 2.1 Å for Ti", "note": "The lattice lengths are the unstrained crystal's, and the bare levels the strained film's.", "bare_work_function_eV": 5.25}, "fit": "3 cells of TiSi₂(010) on 6 of V(110), with [10-1] along [1-1-1], in 37.6 Å² and 72 atoms; the film is strained by +3.0% and −3.0% in the plane and +0.0% along its normal", "values": {"work_of_separation_J_per_m2": 5.52, "shortest_distance_across_A": 2.47, "contact_potential_eV": 0.28}, "standard_errors": {"work_of_separation_J_per_m2": 0.11, "contact_potential_eV": 0.51, "shortest_distance_across_A": 0.03}, "definitions": {"work_of_separation_J_per_m2": "The energy to part the interface into two relaxed slabs, with the film still strained.", "shortest_distance_across_A": "The shortest distance between an atom of the substrate and one of the film.", "contact_potential_eV": "The film's work function less the substrate's, on the bare faces that join.", "standard_errors": "Rough allowances for tied endings, a field in a slab, charge in r²SCAN's bands or a semimetal's gap on the k-mesh. They aren't statistical, and leave out the method's own error."}, "search": ["the learned potential PET-MAD, with D3's dispersion, relaxed 40 placings of 3 pairs of endings, and has a work of separation of 5.83 J/m² for this one", "TiSi₂ ends, before relaxing and in one cell of its face, in Si₂, Ti at 2.0 Å, Si at 2.6 Å"], "other_endings": ["in the same DFT with TiSi₂ ending in Si, Ti at 0.6 Å, Si₂ at 2.6 Å, which ranks 0.10 J/m² behind: contact potential −0.73 eV and work of separation 5.29 J/m², with a bare work function of 4.24 eV for TiSi₂ and Si–V nearest across (its joined cell's furthest atom, of V, moved 0.54 Å)", "in the same DFT with TiSi₂ ending in Ti, Si at 0.6 Å, Si at 2.2 Å, Ti at 2.8 Å, which ranks 1.08 J/m² behind: contact potential −1.06 eV and work of separation 4.38 J/m², with a bare work function of 3.91 eV for TiSi₂ and Si–V nearest across (its joined cell's furthest atom, of Si, moved 0.88 Å)", "another pair of endings ties with the first, in this ranking or in the potential's alone, so its values could have come first"], "bonding": "shortest distance across 2.47 Å (Si–V, the film's atom first); contacts within 1.17 times their covalent radii and 0.7 Å of both atoms' shortest: Si–V 53.1 per nm² at 2.47–2.81 Å", "structure": {"cell_A": [[5.16, 0.0, 0.0], [-2.58, 7.297, 0.0], [0.0, 0.0, 38.4]], "symbols": "V V V V V V V V V V V V V V V V V V V V V V V V V V V V V V V V V V V V Ti Si Si Ti Si Si Ti Si Si Ti Si Si Ti Si Si Ti Si Si Ti Si Si Ti Si Si Ti Si Si Ti Si Si Ti Si Si Ti Si Si", "substrate_atoms": 36, "positions_from_the_learned_potential_A": [[0.86, 1.2, 7.39], [2.58, 7.29, 9.36], [0.86, 1.21, 11.49], [2.58, 7.29, 13.56], [0.84, 1.24, 15.64], [5.15, 0.0, 17.6], [0.0, 3.64, 7.39], [4.3, 2.42, 9.36], [-0.0, 3.65, 11.49], [4.28, 2.44, 13.59], [0.0, 3.65, 15.72], [4.18, 2.4, 17.83], [-0.86, 6.07, 7.39], [3.44, 4.86, 9.36], [-0.86, 6.08, 11.49], [-1.71, 4.85, 13.59], [-0.84, 6.06, 15.64], [-1.58, 4.89, 17.85], [3.44, 1.2, 7.39], [0.0, 7.29, 9.36], [3.44, 1.21, 11.49], [-0.0, 7.29, 13.56], [3.42, 1.25, 15.66], [2.6, 0.01, 17.6], [2.58, 3.64, 7.39], [1.72, 2.42, 9.36], [2.58, 3.65, 11.49], [1.7, 2.44, 13.59], [2.58, 3.65, 15.71], [1.59, 2.41, 17.85], [1.72, 6.07, 7.39], [0.86, 4.86, 9.36], [1.72, 6.08, 11.49], [0.87, 4.85, 13.59], [1.74, 6.05, 15.66], [1.0, 4.91, 17.83], [-1.28, 4.87, 31.01], [1.3, 4.87, 30.82], [0.01, 3.66, 29.1], [0.01, 6.09, 28.43], [-1.28, 4.87, 26.48], [1.3, 4.87, 26.47], [0.01, 3.66, 24.49], [0.01, 6.09, 23.91], [1.33, 2.44, 22.35], [1.25, 4.87, 21.7], [0.01, 3.65, 19.73], [-0.22, 6.09, 19.73], [3.88, 0.01, 31.01], [1.3, 0.01, 30.82], [2.59, 6.09, 29.1], [0.01, 1.22, 28.43], [3.88, 0.0, 26.48], [1.3, 0.01, 26.47], [2.59, 6.09, 24.49], [0.01, 1.22, 23.91], [-1.3, 4.87, 22.35], [1.3, 0.0, 21.76], [2.48, 6.09, 19.77], [0.25, 1.22, 19.73], [1.3, 2.44, 31.01], [3.88, 2.44, 30.82], [2.59, 1.23, 29.1], [2.59, 3.66, 28.43], [1.3, 2.44, 26.48], [3.88, 2.44, 26.47], [2.59, 1.22, 24.49], [2.59, 3.66, 23.94], [3.88, 0.01, 22.34], [3.93, 2.44, 21.7], [2.7, 1.22, 19.76], [2.59, 3.65, 19.74]], "relaxed_positions_A": [[0.86, 1.2, 7.39], [2.58, 7.29, 9.36], [0.86, 1.21, 11.49], [2.58, 7.3, 13.56], [0.85, 1.24, 15.63], [5.14, -0.0, 17.6], [0.0, 3.64, 7.39], [4.3, 2.42, 9.36], [-0.0, 3.65, 11.49], [4.29, 2.45, 13.6], [0.0, 3.65, 15.7], [4.16, 2.4, 17.8], [-0.86, 6.07, 7.39], [3.44, 4.86, 9.36], [-0.86, 6.08, 11.49], [-1.7, 4.86, 13.59], [-0.84, 6.06, 15.63], [-1.56, 4.89, 17.85], [3.44, 1.2, 7.39], [0.0, 7.29, 9.36], [3.44, 1.21, 11.49], [-0.0, 7.3, 13.56], [3.43, 1.25, 15.64], [2.6, 0.01, 17.6], [2.58, 3.64, 7.39], [1.72, 2.42, 9.36], [2.58, 3.65, 11.49], [1.7, 2.44, 13.59], [2.58, 3.65, 15.69], [1.57, 2.42, 17.85], [1.72, 6.07, 7.39], [0.86, 4.86, 9.36], [1.72, 6.08, 11.49], [0.87, 4.85, 13.6], [1.73, 6.05, 15.64], [1.01, 4.91, 17.79], [-1.28, 4.87, 31.08], [1.29, 4.87, 30.89], [0.01, 3.66, 29.17], [0.01, 6.09, 28.5], [-1.28, 4.87, 26.55], [1.3, 4.87, 26.54], [0.01, 3.65, 24.56], [0.01, 6.08, 23.96], [1.32, 2.44, 22.39], [1.26, 4.87, 21.76], [0.01, 3.65, 19.73], [-0.19, 6.09, 19.74], [3.88, 0.01, 31.08], [1.29, 0.01, 30.89], [2.59, 6.09, 29.17], [0.01, 1.22, 28.5], [3.88, 0.0, 26.55], [1.3, 0.0, 26.54], [2.59, 6.09, 24.56], [0.01, 1.22, 23.96], [-1.3, 4.87, 22.39], [1.3, 0.0, 21.83], [2.5, 6.09, 19.78], [0.21, 1.22, 19.74], [1.3, 2.44, 31.08], [3.87, 2.44, 30.89], [2.59, 1.22, 29.17], [2.59, 3.65, 28.5], [1.3, 2.43, 26.55], [3.88, 2.44, 26.54], [2.59, 1.22, 24.56], [2.59, 3.65, 23.98], [3.88, 0.0, 22.38], [3.92, 2.43, 21.76], [2.68, 1.22, 19.78], [2.59, 3.65, 19.75]], "largest_force_eV_per_A": 0.021}, "run_times": ["structure search with the learned potential PET-MAD and D3 (72 atoms): 151 s on 16 vCPUs (AMD EPYC).", "r²SCAN+rVV10 relaxation of a slab in our DFT code, 7 runs (36 to 72 atoms): 36 to 138 s each on 16 vCPUs (AMD EPYC).", "r²SCAN+rVV10 single point of a slab in our DFT code, 7 runs (36 to 72 atoms): 29 to 200 s each on 16 vCPUs (AMD EPYC, Intel Xeon)."]}